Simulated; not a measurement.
{"formula": "InAs", "space_group": "F-43m", "property": "a dopant's or impurity's charge states, levels and formation energy", "of": {"defect": "Pt on In's site"}, "series": ["Guests on In's site in InAs (F-43m)", "Pt on In's site in different crystals"], "results": {"r²SCAN+rVV10": {"method": {"name": "r²SCAN+rVV10 supercell at one k-point, searched from several starting structures in PBEsol, corrected for its size, and set against HSE06's band edges, with the energies of the states that are stable or nearly so from a larger supercell of 128 atoms at four k-points", "program": "VASP 6.6.1 for the supercells and the alignment of the band edges, and our DFT code for the host's permittivities, gap in HSE06 and competing phases, with our own scripts for the search, the relaxations and the size correction", "known_error": "As it's run here, against 33 measured levels of 4d and 5d metals on a site (21 in Si or Ge), this method was 0.18 eV off on average, or 14% of the gap (35% at worst), and mostly too high, where guessing mid-gap is 26% off. Any that it didn't find in the gap (5) count as at its edge. That passed our mark. For impurities of all sorts it missed our pass mark in Ge, since it lacked over a fifth of the levels and it often mistook the change from one guest to another: 29 levels were 24% of the gap off on average, and mostly too high. The tests of the method as it's run here weren't blind: the calculation, and our rules for which values count, were refined after results on those cases had been seen, though nothing was fitted to them. Formation energies were checked only for 8 interstitial 3d metals in Si, and were 0.43 eV (16%) from measured ones on average, and mostly too low.", "formation_energies": "They are VASP's, all raised by 0.06 eV, which is our DFT code's difference from it on single points at a charge of +1, each with its own elements. That is because VASP's PAW files here are lighter."}, "values": {"host_band_gap_in_HSE06_eV": 0.43, "stable_charges": [1, 0], "transition_levels": [{"charges": "+1/0", "above_valence_band_eV": 0.3, "below_conduction_band_eV": 0.13}], "formation_energy_with_fermi_level_at_valence_band_top_eV": {"+1": 2.37, "0": 2.67, "-1": 3.33, "-2": 4.43}, "formation_energy_with_fermi_level_in_mid_gap_eV": 2.58, "growth_for_these_energies": {"favours_the_defect": "most", "chemical_potentials_from_elements_at_0_K_eV": {"Pt": -1.06, "In": -0.35}, "in_equilibrium_with": ["solid PtIn₂ from the Materials Project", "solid PtAs₂ from the Materials Project"]}, "unpaired_electrons": {"+1": 0, "0": 1}}, "bader_charges": {"method": "Bader's partition of r²SCAN+rVV10's density in our DFT code, on VASP's structures and spins, in units of e. They are usually much smaller than formal charges.", "by_the_cell's_charge": {"+1": {"guest": -0.33, "atom_that_it_replaces": 0.84, "nearest_neighbours": [{"element": "As", "count": 4, "mean_charge": -0.46, "in_the_perfect_crystal": -0.84}]}, "0": {"guest": -0.36, "atom_that_it_replaces": 0.84, "nearest_neighbours": [{"element": "As", "count": 4, "mean_charge": -0.5, "in_the_perfect_crystal": -0.84}]}}}, "second_code": {"method": "Our DFT code repeated the stable states in r²SCAN+rVV10 as single points on VASP's structures and spins, with its own PAW files and its own energies of the elements. It then searched each for a lower electronic state, with the spin free and the atoms held. The structures, the band edges, any change in a larger supercell and any hydrogen-like estimate are taken from the first calculation, so those aren't checked.", "levels_above_valence_band": {"(+1/0)": {"VASP_eV": 0.3, "dft_eV": 0.3, "difference_as_percent_of_the_gap": 0.2}}, "formation_energy_from_the_elements_in_mid_gap": {"VASP_eV": 1.82, "dft_eV": 1.88, "difference_as_percent": 3.4}, "search_by_charge": {"+1": "It found no state more than 0.05 eV lower.", "0": "It found no state more than 0.05 eV lower."}}}, "HSE06": {"method": {"name": "HSE06 supercell at one k-point, with the atoms relaxed from where r²SCAN+rVV10 left them after a search in PBEsol, and corrected for its size, with r²SCAN+rVV10's changes of energy in a larger supercell of 128 atoms at four k-points", "program": "Our DFT code, after the semilocal runs in VASP 6.6.1, with our own scripts for the search, the relaxations and the size correction", "known_error": "As it's run here, against 33 measured levels of 4d and 5d metals on a site (21 in Si or Ge), this method was 0.12 eV off on average, or 10% of the gap (32% at worst), and mostly too high, where guessing mid-gap is 26% off. Any that it didn't find in the gap (6) count as at its edge. That passed our mark. For impurities of all sorts it missed our pass mark in Ge, since it lacked over a fifth of the levels and it often mistook the change from one guest to another: 30 levels were 24% of the gap off on average, and mostly too high. The tests of the method as it's run here weren't blind: the calculation, and our rules for which values count, were refined after results on those cases had been seen, though nothing was fitted to them."}, "values": {"host_band_gap_eV": 0.43, "stable_charges": [1, 0], "transition_levels": [{"charges": "+1/0", "above_valence_band_eV": 0.25, "below_conduction_band_eV": 0.17}], "capture_of_a_carrier": {"check_of_the_relaxation_energy": {"method": "r²SCAN+rVV10 in VASP, on its own structures, corrected for each cell's size", "in_the_first_supercell_at_one_k_point_eV": 0.11, "in_128_atoms_with_four_k_points_eV": 0.06, "note": "With those four the defect's level is a partly filled band, which can hide a real Jahn–Teller distortion, so that cell's value may itself be too low."}, "charge_before": 0, "captures": "hole", "zero_phonon_line_eV": 0.25, "relaxation_energy_eV": 0.14, "mean_phonon_energy_meV": 17, "huang_rhys_factor": 8.3, "classical_barrier_to_nonradiative_capture_eV": 0.02, "emission_peak_if_radiative_eV": null, "emission_width_at_300_K_eV": null}}}, "DD-RSH-CAM": {"method": {"name": "DD-RSH-CAM supercell at one k-point, with the atoms relaxed from where r²SCAN+rVV10 left them after a search in PBEsol, and corrected for its size, with r²SCAN+rVV10's changes of energy in a larger supercell of 128 atoms at four k-points", "program": "Our DFT code, after the semilocal runs in VASP 6.6.1, with our own scripts for the search, the relaxations and the size correction", "known_error": "As it's run here, against 31 measured levels of 4d and 5d metals on a site (21 in Si or Ge), this method was 0.17 eV off on average, or 13% of the gap (32% at worst), and mostly too high, where guessing mid-gap is 25% off. Any that it didn't find in the gap (6) count as at its edge. That passed our mark. It gave no value for 2 more. For impurities of all sorts it missed our pass mark in Ge, since it lacked over a fifth of the levels and it often mistook the change from one guest to another: 30 levels were 23% of the gap off on average, and mostly too high. The tests of the method as it's run here weren't blind: the calculation, and our rules for which values count, were refined after results on those cases had been seen, though nothing was fitted to them."}, "values": {"host_band_gap_eV": 0.53, "stable_charges": [1, 0], "transition_levels": [{"charges": "+1/0", "above_valence_band_eV": 0.28, "below_conduction_band_eV": 0.25}], "capture_of_a_carrier": {"check_of_the_relaxation_energy": {"method": "r²SCAN+rVV10 in VASP, on its own structures, corrected for each cell's size", "in_the_first_supercell_at_one_k_point_eV": 0.11, "in_128_atoms_with_four_k_points_eV": 0.06, "note": "With those four the defect's level is a partly filled band, which can hide a real Jahn–Teller distortion, so that cell's value may itself be too low."}, "charge_before": 0, "captures": "hole", "zero_phonon_line_eV": 0.28, "relaxation_energy_eV": 0.15, "mean_phonon_energy_meV": 17, "huang_rhys_factor": 8.8, "classical_barrier_to_nonradiative_capture_eV": 0.03, "emission_peak_if_radiative_eV": null, "emission_width_at_300_K_eV": null}}}}, "agreement": "The functionals r²SCAN+rVV10, HSE06 and DD-RSH-CAM agree that this defect can turn positive (a donor level), and that it is stable at a charge of +1 and 0. A level counts here however deep it is, and needn't dope the crystal. The one level that can be compared is (+1/0): r²SCAN+rVV10, HSE06 and DD-RSH-CAM put it 70%, 58% and 53% of the way up their gaps, and differ by 17% of the gap. These results aren't independent: the hybrids start from r²SCAN+rVV10's structures and spins, or from each other's, and try no other charge, and r²SCAN+rVV10 takes HSE06's band edges.", "formation_energy_from_the_elements_in_mid_gap": {"about": "The guest comes from its element at 0 K, and any atom that it replaces returns to its own, so no compound limits their chemical potentials. The Fermi level is in the middle of HSE06's gap, and each method has its own lowest charge there. The elements have r²SCAN's structures and magnetic orders in each method, but for weak moments and moves worth under 0.05 eV, and any change that r²SCAN found in a larger supercell is added in each. Unless it's noted otherwise, the r²SCAN and rev-vdW-DF2 values are VASP's, shifted by our DFT code's difference from it on single points in r²SCAN. The HSE06 value comes from the same code and supercells as its levels, with no dispersion forces. The rev-vdW-DF2 value comes from single points in VASP on r²SCAN's structures and spins, at each charge within 0.5 eV of the lowest in r²SCAN. HSE06's and rev-vdW-DF2's formation energies haven't been checked against measurements. HSE06's value rests on elemental Pt, and a hybrid is poorly suited to a metal with partly filled d bands.", "r²SCAN+rVV10": {"program": "VASP, shifted towards our DFT code", "charge": 1, "energy_eV": 1.88}, "HSE06": {"program": "our DFT code", "charge": 1, "energy_eV": 1.76, "by_charge_with_fermi_level_at_valence_band_top_eV": {"+1": 1.54, "0": 1.8}}, "rev-vdW-DF2": {"program": "VASP, shifted towards our DFT code", "charge": 1, "energy_eV": 1.21}, "agreement": {"on_the_sign": "they agree", "spread_eV": 0.67, "spread_as_percent_of_the_mean_size": 41}}, "explaining_quantities": {"about": "These are for the first supercell, and the charges that came out stable, except those whose energy is only an estimate. Each functional relaxes from the last one's structure, and stops once it's predicted to gain under 8 meV more (16 in r²SCAN, after its first step), so distances may be a few hundredths of an Å off its own minimum, or still the last one's. One k-point can split bonds that should be equal, by as much as 6% for a soft centre in a narrow gap, and so a splitting of that size doesn't show a real distortion. A guest's move off its site may be false too. Orbitals are Kohn–Sham ones at the supercell's one k-point, which misses the band edges, and count from that functional's own valence-band top with no correction for the cell's charge, so they aren't transition levels. The nearest atoms needn't all be bonded.", "host_band_edges_on_r²SCAN+rVV10's_structure_with_the_mean_potentials_aligned": {"r²SCAN+rVV10": {"valence_band_top_eV": 0.0, "conduction_band_bottom_eV": 0.13}, "HSE06": {"valence_band_top_eV": -0.16, "conduction_band_bottom_eV": 0.26}}, "host_static_permittivity_in_HSE06_principal_values": [14.7, 14.7, 14.7], "r²SCAN+rVV10": {"moments_and_shares": "within VASP's atomic spheres", "nearest_atoms_of_the_replaced_atom_Å": {"As": [2.63, 2.63, 2.64, 2.64]}, "by_charge": {"+1": {"nearest_atoms_Å": {"As": [2.41, 2.41, 2.45, 2.45]}, "guest_off_its_site_Å": 0.13, "largest_move_of_a_host_atom_Å": 0.27, "the_cell's_moment_μB": 0, "highest_filled_orbital": {"eV": -0.27, "percent_on_the_guest": 25}, "lowest_empty_orbital": {"eV": 0.32, "percent_on_the_guest": 35}}, "0": {"nearest_atoms_Å": {"As": [2.43, 2.43, 2.44, 2.44]}, "guest_off_its_site_Å": 0.08, "largest_move_of_a_host_atom_Å": 0.25, "the_cell's_moment_μB": 1, "moment_on_the_guest_μB": 0.3, "highest_filled_orbital": {"eV": 0.17, "percent_on_the_guest": 34}, "lowest_empty_orbital": {"eV": 0.48, "percent_on_the_guest": 39}}}}, "HSE06": {"moments_and_shares": "Hirshfeld's and Voronoi's, in our DFT code", "nearest_atoms_of_the_replaced_atom_Å": {"As": [2.63, 2.63, 2.64, 2.64]}, "by_charge": {"+1": {"nearest_atoms_Å": {"As": [2.41, 2.42, 2.45, 2.45]}, "guest_off_its_site_Å": 0.16, "largest_move_of_a_host_atom_Å": 0.28, "the_cell's_moment_μB": 0, "highest_filled_orbital": {"eV": -0.33, "percent_on_the_guest": 5}, "lowest_empty_orbital": {"eV": 0.65, "percent_on_the_guest": 25}}, "0": {"nearest_atoms_Å": {"As": [2.44, 2.44, 2.44, 2.44]}, "guest_off_its_site_Å": 0.1, "largest_move_of_a_host_atom_Å": 0.26, "the_cell's_moment_μB": 1, "moment_on_the_guest_μB": 0.36, "highest_filled_orbital": {"eV": 0.08, "percent_on_the_guest": 21}, "lowest_empty_orbital": {"eV": 0.79, "percent_on_the_guest": 24}}}}, "DD-RSH-CAM": {"moments_and_shares": "Hirshfeld's and Voronoi's, in our DFT code", "nearest_atoms_of_the_replaced_atom_Å": {"As": [2.63, 2.63, 2.64, 2.64]}, "by_charge": {"+1": {"nearest_atoms_Å": {"As": [2.41, 2.42, 2.45, 2.45]}, "guest_off_its_site_Å": 0.16, "largest_move_of_a_host_atom_Å": 0.29, "the_cell's_moment_μB": 0, "highest_filled_orbital": {"eV": -0.33, "percent_on_the_guest": 5}, "lowest_empty_orbital": {"eV": 0.71, "percent_on_the_guest": 23}}, "0": {"nearest_atoms_Å": {"As": [2.43, 2.44, 2.44, 2.44]}, "guest_off_its_site_Å": 0.1, "largest_move_of_a_host_atom_Å": 0.26, "the_cell's_moment_μB": 1, "moment_on_the_guest_μB": 0.37, "highest_filled_orbital": {"eV": 0.07, "percent_on_the_guest": 19}, "lowest_empty_orbital": {"eV": 0.84, "percent_on_the_guest": 22}}}}}, "structure": {"host": {"relaxed_in": "r²SCAN+rVV10", "relaxed_by": "our DFT code", "cell": {"a": 6.082}, "sites": [["In", "4a", 0, 0, 0], ["As", "4c", 0.25, 0.25, 0.25]], "starting_structure": "a measured one from the Crystallography Open Database"}, "defect_in_r²SCAN+rVV10": {"supercell_vectors_Å": [[9.123, 0.0, -9.123], [0.0, 9.123, -9.123], [9.123, 9.123, 0.0]], "the_16_nearest_atoms_from_the_guest_by_charge_Å": {"+1": [["As", -1.5, 1.13, -1.51], ["As", 1.49, 1.16, 1.5], ["As", -1.39, -1.46, 1.39], ["As", 1.38, -1.46, -1.4], ["In", -3.02, 2.85, -0.01], ["In", -0.01, 2.85, -3.03], ["In", 3.03, 2.86, 0.03], ["In", 0.03, 2.86, 3.04], ["In", 3.04, -0.06, -3.04], ["In", -3.03, -0.06, 3.04], ["In", 3.01, -3.08, 0.03], ["In", -3.01, -3.09, -0.02], ["In", 0.02, -3.08, 3.02], ["In", -0.01, -3.09, -3.02], ["In", 3.1, -0.13, 3.11], ["In", -3.11, -0.16, -3.11]], "0": [["As", 1.45, 1.27, 1.47], ["As", -1.46, 1.26, -1.48], ["As", 1.35, -1.49, -1.38], ["As", -1.37, -1.49, 1.37], ["In", -3.01, 2.92, -0.04], ["In", 3.02, 2.92, 0.05], ["In", -0.04, 2.93, -3.03], ["In", 0.05, 2.93, 3.03], ["In", 2.99, -0.04, -2.99], ["In", -2.99, -0.04, 3.0], ["In", 3.0, -3.07, 0.01], ["In", -3.01, -3.07, 0.0], ["In", 0.01, -3.07, 3.02], ["In", 0.0, -3.08, -3.02], ["In", 3.05, -0.05, 3.06], ["In", -3.06, -0.06, -3.06]]}}}, "notes": {"on all the methods": ["Charges from +3 to −3 were calculated, in a supercell of 54 atoms whose images lie 12.9 Å apart. There, at one mean-value k-point, away from Γ, VASP relaxed 45 defect structures with PBEsol, and then, with r²SCAN+rVV10, the best at each charge that the defect held. A relaxation stops, often at its first step in the second functional, once it is predicted to gain under 4 meV more in the first or 8 meV in the second (16 after its first step), and that gain is counted. One that runs out of steps may have up to 50 meV left. The size correction (after Kumagai and Oba) uses a static permittivity of 14.7, from our DFT code's perturbation theory with HSE06. Of the structures in PBEsol, 20 began from random distortions, at charges of +1, 0 and −1. Where PBEsol left other forms near the best there, the lowest few were relaxed in r²SCAN+rVV10 too. That stage found no clearly lower state that is counted.", "Only the nearest neighbours are listed, so longer bonds may be left out.", "Every value leaves out spin–orbit coupling, which in r²SCAN+rVV10 narrows the host's gap by 0.11 eV (80%). It is strong in the 5d shell of Pt, so any level or spin that involves that shell is less sure.", "The host was relaxed with its symmetry kept. On a coarser k-mesh that both codes took, VASP's gap with the supercell's PAW files differs from our DFT code's in HSE06 by −0.006 eV (−1.5%), and in DD-RSH-CAM by −0.042 eV (−7.8%). The conduction-band bottom is set by our DFT code's gap, so depths below it from VASP's cells would change by as much against VASP's own.", "DD-RSH-CAM's share of exact exchange comes from the electronic permittivity in HSE06, since r²SCAN nearly closes the gap, and wasn't made self-consistent. Fitted to the screening in the random-phase approximation on r²SCAN's bands, its inverse range is 1.17 Å⁻¹.", "Spin–orbit coupling closes the host's gap in r²SCAN, or nearly does, and may invert its bands, so that gap's change may understate how far the edges move.", "The search can still miss a lower structure. In 91 settled defects of a random sample, twelve further random starting structures at each charge that they held lowered the least energy at some Fermi level by over 0.1 eV in 11, in r²SCAN's first supercell. The median of those falls was 0.4 eV (17% of the gap), and the largest 1.9 eV. Counting unstable charges too, 27 of 424 states fell by over 0.1 eV. This record's values include no such further random structures.", "To scale any error here, 0.1 eV is 23% of this crystal's gap in HSE06. The tests and other runs of ours that the methods' notes cite mostly used earlier builds of the programs."], "on r²SCAN+rVV10": ["Aligned by the mean electrostatic potential, HSE06's valence-band top lies 0.16 eV below r²SCAN+rVV10's, and its conduction-band bottom 0.14 eV above r²SCAN+rVV10's, whose gap is 0.13 eV with the supercell's settings. Unless it is said below, a deep level stays put while those edges move, so its depth changes by that edge's shift.", "With r²SCAN+rVV10, VASP also relaxed the states that are stable or nearly so in a larger supercell, of 128 atoms whose images lie 17.2 Å apart, and corrected them likewise. That changed their energies by +0.23 eV at +1, +0.22 eV at 0 and +0.25 eV at −1. In that cell they and the perfect crystal were last relaxed with four k-points in place of one, which by itself changed their energies by up to 0.09 eV. The results include those changes, while the structures are the first cell's. Any other charge takes the change of the nearest one that was repeated. Counting from the valence-band top, the first cell alone gave (+1/0) at 0.31 eV. A still larger cell might move the formation energy by up to as much again, either way.", "No negative state was found to be stable in the gap (though the crossing (0/−1) lies only 0.24 eV inside the conduction band).", "At a charge of +1, it has 4 As at 2.41 to 2.45 Å, where In had 4 As at 2.63 Å. At a charge of 0, with one unpaired electron and 45% of the atoms' spin on one Pt, it has 4 As at 2.43 Å, where In had 4 As at 2.63 Å.", "Where Pt has a partly filled d or f shell, its levels are less sure, since r²SCAN misplaces such a shell.", "These numbers aren't settled, and are only for information. With the Fermi level at the valence-band top, the formation energy came out at 3.81 eV at a charge of +3.", "With the Fermi level at the valence-band top, the formation energy is 6.02 eV at a charge of −3. By these runs that charge is never stable, and in a larger cell the defect may not keep it.", "The chemical potentials rest on energies at 0 K in r²SCAN+rVV10, by our DFT code, of the elements, the host and any competing phases, each relaxed within its symmetry and searched for lower magnetic states in small cells. Those phases were picked from lists of known and predicted crystals by earlier calculations and learned potentials' estimates, so one may have been missed. Unmeasured cells that seem to be only the host with a little of the guest weren't counted."], "on HSE06": ["Our DFT code then relaxed the perfect cell and eight of the defect's structures in HSE06, on the same lattice but without dispersion forces. The perfect cell's atoms hardly moved. The valence-band top is the perfect cell's highest level, moved by HSE06's step from its k-point to the true top, and the gap of 0.4 eV is HSE06's by our DFT code.", "At each structure's end our DFT code searched for a lower electronic state, with the net spin free. The atoms were held in that search, so it can miss a state that is lower only once they have moved. For the states that count it found none more than 0.03 eV lower.", "With r²SCAN+rVV10, VASP also relaxed the states that are stable or nearly so in a larger supercell, of 128 atoms whose images lie 17.2 Å apart, and corrected them likewise. That changed their energies by +0.23 eV at +1, +0.22 eV at 0 and +0.25 eV at −1. In that cell they and the perfect crystal were last relaxed with four k-points in place of one, which by itself changed their energies by up to 0.09 eV. HSE06 wasn't run in that cell, and its energies at those charges are given the same changes. Any other charge takes the change of the nearest one that was repeated.", "As the Fermi level rises through the gap, the defect's charge goes from +1 to 0. (+1/0) lies 0.25 eV above the valence-band top and 0.17 eV below the conduction-band bottom. No negative state was found to be stable in the gap (though the crossing (0/−1) lies only 0.19 eV inside the conduction band).", "Counting from the valence-band top, the study from r²SCAN+rVV10's energies, in the same gap, has (+1/0) at 0.30 eV.", "At a charge of +1, it has 4 As at 2.41 to 2.45 Å, where In had 4 As at 2.63 Å. At a charge of 0, with one unpaired electron and 34% of the atoms' spin on one Pt, it has 4 As at 2.44 Å, where In had 4 As at 2.63 Å.", "The defect's own relaxation in HSE06 gained 0.04 eV at +3, 0.01 eV at +1, 0.01 eV at 0, 0.01 eV at −1, 0.01 eV at −2 and 0.01 eV at −3.", "At a charge of 0 the defect can capture a hole from the valence-band top, which frees 0.25 eV. The atoms then move, by 3.3 amu^½ Å in mass-weighted distance, and give 0.14 eV to phonons, so the emission peaks at 0.11 eV. Of that relaxation, 0.02 eV is the correction for the cell's size, mostly for the ions' polarisation beyond it. The motion and its forces are only those within the cell. By the forces that set off that motion, the phonons' mean energy is 17 meV, and so the Huang–Rhys factor is 8.3. That makes the band 0.12 eV wide at half its height in the cold, and 0.21 eV at 300 K. The two states' parabolas cross 0.02 eV up, which is the classical barrier to capture without light. Any error in HSE06's gap passes into these energies. Stiff modes rule the phonons' mean energy, so the Huang–Rhys factor is a lower bound. This isn't the light of a transition within Pt's own d or f shells, which wasn't calculated. By these energies so much of what the capture frees goes to phonons that it would hardly give light, so its peak and width are only for information. This hybrid's light, as it's calculated here, wasn't checked against measurement.", "Where Pt has a partly filled d or f shell, its levels are less sure, since its starting structures and spins come from semilocal functionals, and a hybrid too can misplace such a shell."], "on DD-RSH-CAM": ["Our DFT code then relaxed the perfect cell and eight of the defect's structures in DD-RSH-CAM, on the same lattice but without dispersion forces. The perfect cell's atoms hardly moved. The valence-band top is the perfect cell's highest level, moved by DD-RSH-CAM's step from its k-point to the true top, and the gap of 0.5 eV is DD-RSH-CAM's by our DFT code. DD-RSH-CAM's share of exact exchange falls from 100% at short range to 8% at long range, which is the inverse of the crystal's electronic permittivity, and is half way between at 0.4 Å.", "At each structure's end our DFT code searched for a lower electronic state, with the net spin free. The atoms were held in that search, so it can miss a state that is lower only once they have moved. For the states that count it found none more than 0.03 eV lower.", "With r²SCAN+rVV10, VASP also relaxed the states that are stable or nearly so in a larger supercell, of 128 atoms whose images lie 17.2 Å apart, and corrected them likewise. That changed their energies by +0.23 eV at +1, +0.22 eV at 0 and +0.25 eV at −1. In that cell they and the perfect crystal were last relaxed with four k-points in place of one, which by itself changed their energies by up to 0.09 eV. DD-RSH-CAM wasn't run in that cell, and its energies at those charges are given the same changes. Any other charge takes the change of the nearest one that was repeated.", "As the Fermi level rises through the gap, the defect's charge goes from +1 to 0. (+1/0) lies 0.28 eV above the valence-band top and 0.25 eV below the conduction-band bottom. No negative state was found to be stable in the gap (though the crossing (0/−1) lies only 0.10 eV inside the conduction band).", "Counting from the valence-band top, the study from r²SCAN+rVV10's energies, in HSE06's gap of 0.4 eV, has (+1/0) at 0.30 eV. That puts (+1/0) 0.13 eV below HSE06's conduction-band bottom.", "At a charge of +1, it has 4 As at 2.41 to 2.45 Å, where In had 4 As at 2.63 Å. At a charge of 0, with one unpaired electron and 35% of the atoms' spin on one Pt, it has 4 As at 2.44 Å, where In had 4 As at 2.63 Å.", "The defect's own relaxation in DD-RSH-CAM gained 0.01 eV at +3, 0.01 eV at +1, 0.01 eV at 0, 0.01 eV at −1, 0.00 eV at −2 and 0.01 eV at −3.", "At a charge of 0 the defect can capture a hole from the valence-band top, which frees 0.28 eV. The atoms then move, by 3.4 amu^½ Å in mass-weighted distance, and give 0.15 eV to phonons, so the emission peaks at 0.14 eV. Of that relaxation, 0.02 eV is the correction for the cell's size, mostly for the ions' polarisation beyond it. The motion and its forces are only those within the cell. By the forces that set off that motion, the phonons' mean energy is 17 meV, and so the Huang–Rhys factor is 8.8. That makes the band 0.12 eV wide at half its height in the cold, and 0.21 eV at 300 K. The two states' parabolas cross 0.03 eV up, which is the classical barrier to capture without light. Any error in DD-RSH-CAM's gap passes into these energies. Stiff modes rule the phonons' mean energy, so the Huang–Rhys factor is a lower bound. This isn't the light of a transition within Pt's own d or f shells, which wasn't calculated. By these energies so much of what the capture frees goes to phonons that it would hardly give light, so its peak and width are only for information. This hybrid's light, as it's calculated here, wasn't checked against measurement.", "Where Pt has a partly filled d or f shell, its levels are less sure, since its starting structures and spins come from semilocal functionals, and a hybrid too can misplace such a shell."]}, "run_times": ["HSE06 single point, with a search for lower states, in our DFT code (54 atoms): 222 s on 8 vCPUs (AMD EPYC).", "HSE06 relaxation, with a search for lower states, in our DFT code (54 atoms): 117 s on 8 vCPUs (AMD EPYC).", "HSE06 band edges of the host in our DFT code (2 atoms): 5 s on 16 vCPUs (AMD EPYC).", "HSE06 relaxation, with a search for lower states, in our DFT code, 8 runs (54 atoms): 14 to 37 s each on one H200.", "DD-RSH-CAM single point, with a search for lower states, in our DFT code (54 atoms): 244 s on 8 vCPUs (AMD EPYC).", "DD-RSH-CAM relaxation, with a search for lower states, in our DFT code (54 atoms): 112 s on 8 vCPUs (AMD EPYC).", "DD-RSH-CAM band edges of the host in our DFT code (2 atoms): 6 s on 16 vCPUs (AMD EPYC).", "DD-RSH-CAM relaxation, with a search for lower states, in our DFT code, 8 runs (54 atoms): 21 to 46 s each on one H200.", "HSE06 single point, with a search for lower states, in our DFT code (54 atoms): 10 s on one H200.", "DD-RSH-CAM single point, with a search for lower states, in our DFT code (54 atoms): 12 s on one H200.", "HSE06 single point of a reference in our DFT code, 2 runs (1 atoms): 9 to 15 s each on 8 vCPUs (AMD EPYC).", "r²SCAN+rVV10 single point, with a search for lower states, in our DFT code, 3 runs (54 atoms): 62 to 141 s each on 8 vCPUs (AMD EPYC).", "r²SCAN+rVV10 single point of a reference in our DFT code, 2 runs (1 atoms): 4 s each on 8 vCPUs (AMD EPYC)."]}